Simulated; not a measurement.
{"material": "amorphous SiO₂/largely crystalline HfO₂ with an oxide layer of 50% Ra and 50% Zr, at 10.9×10¹⁴ cations/cm²", "family": "thinner and thicker dipole layers between amorphous silica and largely crystalline hafnia", "design": {"dopant": "Ra", "codopant": "Zr", "share": 50, "cations": 12}, "added_cations_1e14_per_cm2": {"Ra": 5.44, "Zr": 5.44}, "method": "Learned potentials made this structure. NEP89 quenched the two films, and PET-MAD relaxed them, and then, with every mass set to 25 u, melted the middle of the stack at 5000 K, held it at 3200 K for 4.5 ps, cooled it to 1400 K in 9 ps and then to 100 K, and relaxed it. r²SCAN at 500 eV (PAW, Γ point, dipole correction) then relaxed it for up to 12 steps, towards 0.12 eV/Å. Atoms tagged 0 stayed where the potentials put them, and those tagged 2 moved as one body. The undoped stacks' and crystalline oxides' values were calculated beforehand in the DFT code, with the same PAW files. A threshold shift is the vacuum step of a blank, which is the same stack with a layer of HfO₂, less this stack's. The blank's layer has as many cations as this one. What HSE06 adds to the blank is taken from a blank with eight. No cell was tested for whether bonds still join the silica to the hafnia.", "check_against_measurements": "At this dose the method failed its check. With La, Al and Y, mean shifts from the blank were 0.37 V off, where predicting no shift gives 0.29, though the three came out in the measured order. From the stack with no layer, which wasn't the check's zero, they were 0.20 V off. The measured values were interpolated or scaled from other doses, and the other elements and quantities are unchecked at this one. No measured shift was compared for Ra. No measured shift was compared for Zr.", "limits": "There is no silicon channel, gate metal or fixed charge, and the layer was put at the interface by hand. The potentials have no explicit long-range electrostatics. PET-MAD's energies favour large dipoles more than r²SCAN's do, so it probably exaggerates differences between layers. The slab's free faces can set its gap. The melt's height is fixed by an assumed volume for each oxide, which the added thickness mostly repeats.", "note": "This is one small glass. Its step scatters from glass to glass by 0.6 to 1.2 V, depending on the layer, so only the mean of many is a prediction. A state's shares are as the DFT code divides it among the atoms, and another division would give other shares.", "zero_of_the_shifts": "The blank only adds HfO₂ to HfO₂, which should shift nothing, yet its vacuum step lies 0.41 ± 0.05 V from that of the stack with no layer, for an unknown cause. So the zero of these shifts is unsure by about that much, and those from the blank were mostly more negative than the measured ones.", "threshold_shift_of_all_cells_V": {"mean": -0.946, "standard_error": 0.072, "cells": 127, "mean_from_the_stack_with_no_layer": -0.534}, "r2SCAN": {"vacuum_step_hafnia_less_silica_eV": -1.818, "slab_gap_eV": 3.508, "highest_filled_state_shares": {"Si": 0.01, "O": 0.9, "Hf": 0.02, "Ra": 0.06, "Zr": 0.01}, "lowest_empty_state_shares": {"Si": 0.0, "O": 0.39, "Hf": 0.61, "Ra": 0.0, "Zr": 0.0}, "threshold_shift_V": 0.056, "largest_force_left_eV_per_angstrom": 0.108, "dopants": {"Ra": {"effective_coordination_number": 5.98, "oxygen_bond_angstrom": 2.799, "share_of_its_oxygens_on_Si": 0.29, "share_of_its_oxygens_on_Hf": 0.5}, "Zr": {"effective_coordination_number": 4.61, "oxygen_bond_angstrom": 2.044, "share_of_its_oxygens_on_Si": 0.32, "share_of_its_oxygens_on_Hf": 0.48}}, "Si_O_Si_bridges": 42, "oxygens_on_one_Si": 12, "O_O_bonds": 0}, "structure_from_the_learned_potentials": {"cell_angstrom": [10.5, 10.5, 31.0], "elements": "Si O O Si O O O O O O O O O O Si O O O O Si O Si O Si O O O Si O O Si O Si Si O O O O O Si O O Si Si Si Si Si O O O O O O Si Si O O O Si Si Si Si O O O O O O Si Si O O O O Hf O O Hf Hf O O Hf O O O O O Hf Hf O O Hf Hf O O Hf O O O O O Hf O O O Hf Hf Hf O O Hf O O O Hf O O O O O O O O Hf O Hf Hf Hf Hf O O O O O O O O Hf Hf Hf Hf O O O Ra O Ra O O Zr O O Zr O O Zr O O O Ra O Zr Zr Ra O Ra O O Ra O O O Zr O", "tags": "100111110011010010000000101011011001100100010100000110010011110011111001221221222221111112221121211121212221121212221122112211212111221212221111111111111111111111111111111111", "positions_angstrom": [[5.74, 5.674, 9.848], [6.033, 1.217, 6.265], [3.886, 8.082, 8.581], [5.378, 8.351, 14.665], [0.484, 2.683, 11.028], [10.171, 6.854, 11.454], [10.478, 0.738, 9.29], [9.252, 4.35, 12.064], [4.447, 2.524, 7.992], [1.002, 2.716, 5.228], [6.078, 7.304, 15.654], [8.627, 1.789, 11.614], [8.086, 0.843, 7.951], [1.468, 7.738, 9.716], [3.244, 1.565, 8.521], [6.092, 9.52, 7.797], [1.918, 5.614, 11.299], [9.304, 9.105, 8.0], [6.905, 5.936, 5.994], [1.547, 9.244, 5.832], [5.449, 5.414, 8.244], [9.769, 4.477, 8.461], [0.288, 3.91, 7.36], [2.596, 6.413, 5.955], [5.324, 1.788, 10.857], [10.462, 9.365, 5.553], [8.293, 10.008, 10.155], [6.982, 0.121, 6.967], [6.178, 4.245, 10.491], [4.36, 6.121, 10.611], [2.14, 1.703, 5.843], [7.373, 4.073, 16.577], [5.217, 0.311, 11.508], [4.805, 9.402, 8.768], [7.857, 9.764, 5.899], [9.019, 3.459, 9.494], [4.232, 0.249, 12.748], [8.753, 5.523, 7.77], [1.642, 5.239, 5.357], [9.629, 5.84, 12.633], [5.622, 3.816, 6.092], [9.032, 7.354, 5.936], [8.516, 5.862, 6.206], [8.253, 0.212, 11.605], [4.952, 2.414, 6.441], [1.022, 1.238, 10.492], [9.152, 8.893, 6.364], [4.192, 6.049, 5.935], [2.104, 0.169, 5.291], [2.278, 7.878, 5.25], [9.487, 4.816, 5.346], [2.521, 1.598, 9.967], [0.917, 0.176, 11.673], [5.515, 5.344, 6.608], [2.284, 7.912, 8.332], [5.166, 9.636, 10.354], [2.138, 6.531, 7.51], [2.01, 1.713, 7.479], [9.136, 10.471, 8.836], [0.845, 6.416, 10.41], [3.459, 5.374, 11.733], [9.441, 3.119, 11.036], [3.814, 0.082, 8.359], [1.738, 9.137, 7.435], [0.218, 5.386, 9.392], [8.942, 9.584, 12.543], [6.806, 6.839, 10.33], [0.223, 5.765, 13.816], [5.434, 3.27, 11.59], [0.465, 4.179, 5.77], [3.65, 2.209, 5.493], [6.73, 0.007, 12.138], [7.304, 10.027, 25.706], [2.056, 3.016, 25.723], [7.52, 8.083, 21.683], [2.056, 10.021, 25.711], [4.5, 6.513, 25.772], [2.227, 8.405, 21.657], [5.929, 3.016, 24.231], [9.744, 3.02, 25.769], [7.304, 3.024, 25.699], [0.684, 10.022, 24.239], [9.745, 6.523, 25.763], [1.11, 8.272, 19.992], [9.082, 8.6, 20.585], [1.829, 0.752, 14.368], [6.352, 4.561, 19.93], [4.994, 9.954, 20.419], [7.588, 4.789, 21.607], [2.056, 6.523, 25.721], [4.5, 3.011, 25.767], [0.686, 3.022, 24.248], [0.296, 10.248, 13.556], [8.918, 4.79, 20.042], [10.069, 4.771, 23.954], [4.836, 3.06, 20.401], [2.092, 8.269, 23.759], [0.994, 1.391, 19.949], [9.008, 0.933, 20.569], [3.391, 2.92, 21.821], [7.341, 8.27, 23.754], [10.114, 6.528, 20.195], [10.067, 8.272, 23.948], [8.682, 3.069, 21.85], [2.095, 4.774, 23.766], [8.599, 8.271, 25.336], [3.348, 1.264, 25.344], [7.466, 1.414, 21.686], [0.887, 2.971, 22.063], [7.342, 4.779, 23.75], [2.288, 1.253, 21.534], [4.499, 10.014, 25.77], [8.782, 6.47, 21.847], [9.745, 10.021, 25.762], [8.595, 1.271, 25.333], [7.339, 1.272, 23.748], [4.979, 3.086, 18.32], [6.188, 6.445, 22.016], [10.068, 1.274, 23.949], [4.812, 1.264, 23.948], [0.941, 10.041, 22.005], [3.796, 5.017, 20.529], [4.818, 4.767, 23.956], [3.348, 8.263, 25.345], [9.629, 0.675, 14.82], [5.147, 6.437, 19.938], [8.596, 4.771, 25.336], [10.365, 10.04, 19.971], [5.93, 10.017, 24.237], [6.14, 3.08, 22.087], [3.496, 10.088, 21.828], [6.791, 1.337, 17.358], [2.092, 1.276, 23.76], [4.816, 8.265, 23.954], [6.24, 1.425, 20.112], [7.306, 6.522, 25.715], [6.465, 10.002, 22.0], [0.686, 6.522, 24.244], [5.935, 6.517, 24.242], [3.351, 4.764, 25.35], [10.051, 3.006, 20.318], [9.653, 6.901, 18.367], [1.249, 6.541, 22.01], [4.764, 6.455, 18.094], [2.749, 8.133, 17.691], [3.698, 8.405, 14.741], [0.643, 1.352, 16.787], [3.849, 7.996, 20.483], [6.382, 8.188, 20.03], [7.36, 7.912, 11.928], [3.512, 5.965, 13.243], [5.86, 8.034, 13.112], [3.698, 0.278, 14.733], [8.256, 6.578, 13.078], [5.731, 9.883, 15.127], [7.262, 3.082, 18.197], [3.754, 1.216, 19.872], [2.033, 6.171, 15.993], [0.854, 8.536, 14.32], [7.508, 8.969, 17.496], [5.077, 9.833, 18.448], [4.692, 1.172, 17.61], [2.14, 4.636, 21.624], [7.228, 1.701, 14.632], [4.582, 1.86, 15.638], [9.74, 5.412, 16.383], [9.276, 2.772, 18.43], [3.072, 0.137, 16.816], [4.91, 4.962, 15.769], [10.11, 9.984, 18.074], [3.885, 3.82, 11.74], [0.886, 4.7, 20.039], [1.99, 6.917, 14.25], [6.143, 3.261, 13.001]]}, "structure_after_r2SCAN": {"cell_angstrom": [10.5, 10.5, 31.0], "elements": "Si O O Si O O O O O O O O O O Si O O O O Si O Si O Si O O O Si O O Si O Si Si O O O O O Si O O Si Si Si Si Si O O O O O O Si Si O O O Si Si Si Si O O O O O O Si Si O O O O Hf O O Hf Hf O O Hf O O O O O Hf Hf O O Hf Hf O O Hf O O O O O Hf O O O Hf Hf Hf O O Hf O O O Hf O O O O O O O O Hf O Hf Hf Hf Hf O O O O O O O O Hf Hf Hf Hf O O O Ra O Ra O O Zr O O Zr O O Zr O O O Ra O Zr Zr Ra O Ra O O Ra O O O Zr O", "tags": "100111110011010010000000101011011001100100010100000110010011110011111001221221222221111112221121211121212221121212221122112211212111221212221111111111111111111111111111111111", "positions_angstrom": [[5.714, 5.621, 9.855], [6.033, 1.217, 6.265], [3.886, 8.082, 8.581], [5.295, 8.088, 14.589], [0.437, 2.703, 10.998], [10.048, 6.825, 11.407], [10.464, 0.754, 9.266], [9.122, 4.333, 11.976], [4.447, 2.524, 7.992], [1.002, 2.716, 5.228], [5.944, 6.972, 15.512], [8.584, 1.758, 11.571], [8.086, 0.843, 7.951], [1.41, 7.739, 9.686], [3.244, 1.565, 8.521], [6.092, 9.52, 7.797], [1.881, 5.806, 11.444], [9.304, 9.105, 8.0], [6.905, 5.936, 5.994], [1.547, 9.244, 5.832], [5.449, 5.414, 8.244], [9.769, 4.477, 8.461], [0.288, 3.91, 7.36], [2.596, 6.413, 5.955], [5.239, 1.715, 10.83], [10.462, 9.365, 5.553], [8.276, 9.99, 10.126], [6.982, 0.121, 6.967], [6.101, 4.182, 10.508], [4.314, 6.09, 10.567], [2.14, 1.703, 5.843], [7.502, 3.608, 16.542], [5.182, 0.243, 11.502], [4.805, 9.402, 8.768], [7.857, 9.764, 5.899], [8.983, 3.434, 9.434], [4.184, 0.103, 12.714], [8.753, 5.523, 7.77], [1.642, 5.239, 5.357], [9.526, 5.791, 12.598], [5.622, 3.816, 6.092], [9.032, 7.354, 5.936], [8.516, 5.862, 6.206], [8.227, 0.178, 11.579], [4.952, 2.414, 6.441], [0.993, 1.258, 10.48], [9.152, 8.893, 6.364], [4.192, 6.049, 5.935], [2.104, 0.169, 5.291], [2.278, 7.878, 5.25], [9.487, 4.816, 5.346], [2.492, 1.597, 9.949], [0.87, 0.193, 11.648], [5.515, 5.344, 6.608], [2.284, 7.912, 8.332], [5.166, 9.579, 10.343], [2.138, 6.531, 7.51], [2.01, 1.713, 7.479], [9.132, 10.472, 8.831], [0.788, 6.439, 10.424], [3.432, 5.33, 11.692], [9.378, 3.094, 10.986], [3.814, 0.082, 8.359], [1.738, 9.137, 7.435], [0.258, 5.324, 9.426], [8.902, 9.535, 12.504], [6.8, 6.767, 10.3], [0.117, 5.612, 13.76], [5.287, 3.199, 11.562], [0.465, 4.179, 5.77], [3.65, 2.209, 5.493], [6.704, -0.027, 12.106], [7.462, 9.437, 25.674], [2.214, 2.426, 25.692], [7.633, 7.508, 21.628], [2.214, 9.431, 25.68], [4.658, 5.923, 25.741], [2.371, 7.822, 21.605], [6.087, 2.426, 24.2], [9.902, 2.43, 25.738], [7.462, 2.433, 25.668], [0.842, 9.431, 24.208], [9.903, 5.933, 25.732], [1.268, 7.723, 19.945], [9.217, 7.983, 20.542], [1.81, 0.598, 14.373], [6.5, 4.009, 19.893], [5.118, 9.367, 20.346], [7.719, 4.226, 21.579], [2.214, 5.933, 25.69], [4.658, 2.421, 25.736], [0.844, 2.432, 24.217], [0.286, 10.122, 13.521], [9.088, 4.234, 20.083], [10.227, 4.181, 23.922], [4.956, 2.486, 20.391], [2.25, 7.679, 23.728], [1.115, 0.796, 19.902], [9.165, 0.315, 20.635], [3.5, 2.341, 21.799], [7.498, 7.68, 23.723], [10.234, 5.979, 20.157], [10.225, 7.682, 23.916], [8.781, 2.485, 21.815], [2.253, 4.183, 23.735], [8.756, 7.681, 25.305], [3.506, 0.674, 25.313], [7.586, 0.821, 21.645], [1.01, 2.385, 22.049], [7.5, 4.189, 23.719], [2.41, 0.663, 21.482], [4.657, 9.423, 25.738], [8.89, 5.908, 21.839], [9.903, 9.431, 25.731], [8.753, 0.681, 25.302], [7.497, 0.682, 23.716], [5.056, 2.544, 18.334], [6.317, 5.879, 22.01], [10.226, 0.684, 23.918], [4.97, 0.674, 23.917], [1.086, 9.45, 22.0], [3.952, 4.444, 20.544], [4.976, 4.177, 23.925], [3.506, 7.673, 25.314], [9.622, 0.481, 14.809], [5.267, 5.864, 19.842], [8.754, 4.181, 25.305], [10.476, 9.438, 19.908], [6.088, 9.427, 24.206], [6.258, 2.505, 22.073], [3.627, 9.502, 21.78], [6.854, 0.852, 17.281], [2.25, 0.686, 23.728], [4.974, 7.675, 23.923], [6.364, 0.841, 20.095], [7.464, 5.932, 25.684], [6.579, 9.406, 21.977], [0.844, 5.932, 24.213], [6.093, 5.927, 24.211], [3.509, 4.174, 25.318], [10.16, 2.421, 20.302], [9.809, 6.269, 18.334], [1.38, 5.963, 21.993], [4.843, 5.889, 18.04], [2.875, 7.691, 17.581], [3.623, 8.193, 14.608], [0.669, 0.942, 16.848], [3.99, 7.419, 20.446], [6.52, 7.604, 19.961], [7.332, 7.871, 11.89], [3.619, 5.762, 13.234], [5.806, 7.953, 13.013], [3.638, -0.007, 14.711], [8.177, 6.545, 13.071], [5.672, 9.584, 15.141], [7.316, 2.598, 18.13], [3.88, 0.655, 19.894], [2.039, 5.878, 15.786], [0.855, 8.352, 14.118], [7.55, 8.429, 17.337], [5.146, 9.304, 18.384], [4.779, 0.67, 17.53], [2.273, 4.053, 21.577], [7.16, 1.418, 14.591], [4.568, 1.537, 15.639], [10.005, 4.777, 16.336], [9.313, 2.213, 18.475], [3.107, -0.26, 16.776], [4.926, 4.51, 15.503], [10.167, 9.42, 18.047], [3.726, 3.754, 11.532], [1.044, 4.093, 20.001], [1.966, 6.702, 14.08], [5.878, 3.176, 13.025]]}, "run_times": ["melt and quench of 2 cells with the learned potential PET-MAD, 64 runs (174 atoms): 2,303 to 6,166 s each on 4 vCPUs (AMD EPYC, Intel Xeon).", "r²SCAN relaxation, 127 runs (174 atoms): 258 to 2,136 s each on 16 vCPUs (AMD EPYC, Intel Xeon).", "HSE06 single point, 4 runs (174 atoms): 678 to 1,135 s each on 16 vCPUs (AMD EPYC)."]}